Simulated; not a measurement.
{"material": "amorphous Al₀.₈Sm₀.₂O₁.₀₉N₀.₂₇ on GaN", "family": "amorphous insulators on GaN and silicon carbide", "design": {"channel": "GaN", "host": "Al", "guest": "Sm", "share": 0.2, "nitrogen": 0.2}, "what": "one cell of amorphous Al₀.₈Sm₀.₂O₁.₀₉N₀.₂₇", "formula": "Al40Sm10N14O54", "method": "Quenched from the melt with the learned potential PET-MAD, which also gave the vibrations, and relaxed with its cell in r²SCAN (our DFT code). The gap with vibrations is from one snapshot, so its difference from the gap at rest is noisy. A gap is at Γ. It passes over one filled level for every 20 anions, and up to as many empty ones that are spread over fewer than ten atoms. Our DFT code is version 0.2.0, and VASP is version 6.6.1, in our patched build r10. PET-MAD gives forces in two ways, as the gradient of its energy and by a quicker direct prediction, which needn't agree with it. This cell was quenched with the gradient, and the glasses in the method's own check against measurements with the direct forces. The optical permittivity is from r²SCAN in VASP.", "check_against_measurements": {"summary": "Barriers for holes were compared with 18 photoemission values from three groups, mostly of simple oxides on GaN. A change of insulator within one group's values was 0.63 eV off, against 1.03 eV for predicting no change, but among the metal oxides alone it was hardly better than predicting no change. Barriers for electrons failed the same check (1.6 eV off, no better than no change), and oxynitrides, the interface's own dipole and the other properties are unchecked.", "properties": {"barrier for holes": {"bar": "missed, with an error in a change of 0.63 eV, where 0.5 was allowed and predicting no change gives 1.03", "least_change_taken_as_resolved": "0.65 eV"}}, "failed": {"barrier for electrons": "an error in a change of 1.63 eV, against a bar of 0.50 and 1.60 for predicting no change"}}, "known_limit": "Against 12 measured cases on GaN and SiC, ten of this method's conduction edges were within about 0.8 eV, as often high as low. MgO's was about 3 eV too low, and that of an oxide of Al and Ti 1.5 eV too high. So a change in the barrier for electrons between insulators was no better than predicting none. Where our DFT code holds a lanthanide's 4f shell in the core, it uses pslibrary's PAW files with an added f projector. That projector was set by agreement with VASP, so a repeat in VASP isn't wholly independent.", "caveats": ["The learned potential treated Sm as Y. DFT has Sm with its 4f shell in the core, so the edges leave out any 4f levels.", "By our own rule, a cell is partly crystallised if its cations' strongest Bragg peak is over half a perfect crystal's. Glassy ones have 0.15 to 0.4 of it, and some lie between.", "The hybrid's gaps of these glasses can miss those of real films by about 2 eV either way. Silica's is 9.9 eV against a measured 8.9 (Afanas'ev and Stesmans, 2000), and MgO's barriers on GaN are 2.3 eV for holes and 0.1 for electrons, against a measured 1.2 and 2.8 (Supardan and colleagues, 2019)."], "quench_ps": 13.8, "partly_crystallised": false, "density_g_cm3": 4.203, "optical_permittivity_zz": 3.426, "gap_ev": {"r2scan": 3.672, "hse06": 4.534, "dielectric_dependent_pbe0": 5.63, "dielectric_dependent_pbe0_with_vibrations": 5.428}, "cations": {"Al": {"anions_around": 4.25, "median_bond_angstrom": 1.824}, "Sm": {"anions_around": 7.0, "median_bond_angstrom": 2.4}}, "largest_force_left_ev_angstrom": 0.018, "structure_from_learned_potential": {"lattice_angstrom": [[11.237, 0.0, 0.0], [0.0, 11.237, 0.0], [0.0, 0.0, 11.237]], "sites_fractional": [["O", 0.8116, 0.9705, 0.0244], ["Al", 0.401, 0.5852, 0.3029], ["O", 0.6396, 0.3065, 0.8074], ["O", 0.5456, 0.5066, 0.3116], ["Al", 0.961, 0.3644, 0.6112], ["O", 0.6627, 0.6327, 0.6086], ["Al", 0.5805, 0.0983, 0.304], ["Sm", 0.9251, 0.46, 0.0958], ["O", 0.9692, 0.6985, 0.89], ["Al", 0.686, 0.3815, 0.9404], ["O", 0.7289, 0.1551, 0.6085], ["O", 0.3227, 0.9707, 0.6584], ["N", 0.3202, 0.9707, 0.0583], ["Sm", 0.6663, 0.6294, 0.9993], ["O", 0.4798, 0.9751, 0.2477], ["O", 0.359, 0.5119, 0.1499], ["O", 0.7966, 0.6161, 0.1439], ["O", 0.6876, 0.1154, 0.1863], ["Al", 0.7866, 0.2337, 0.1621], ["Al", 0.3964, 0.1049, 0.0095], ["O", 0.0976, 0.8877, 0.5795], ["O", 0.8167, 0.4907, 0.9216], ["O", 0.0543, 0.6466, 0.1619], ["O", 0.4607, 0.6419, 0.956], ["O", 0.924, 0.0696, 0.5522], ["Al", 0.168, 0.9628, 0.697], ["Al", 0.0472, 0.8054, 0.2002], ["Sm", 0.9374, 0.886, 0.9005], ["Al", 0.3558, 0.2281, 0.2497], ["Al", 0.4252, 0.3919, 0.0608], ["O", 0.9174, 0.1478, 0.3356], ["Al", 0.1716, 0.3933, 0.9676], ["N", 0.7912, 0.5734, 0.4078], ["Al", 0.5406, 0.8288, 0.2137], ["Al", 0.5061, 0.7954, 0.4591], ["O", 0.606, 0.8759, 0.5698], ["N", 0.914, 0.5198, 0.6639], ["Al", 0.7835, 0.6875, 0.2825], ["O", 0.236, 0.1145, 0.4822], ["Al", 0.3138, 0.2786, 0.8122], ["N", 0.4569, 0.6443, 0.4615], ["N", 0.029, 0.4289, 0.3331], ["O", 0.4183, 0.7238, 0.209], ["Al", 0.0528, 0.1894, 0.8119], ["O", 0.7643, 0.0946, 0.8388], ["Al", 0.8604, 0.4226, 0.3708], ["O", 0.1052, 0.3308, 0.5519], ["Al", 0.8557, 0.1227, 0.9761], ["N", 0.348, 0.4049, 0.9147], ["Al", 0.2046, 0.8835, 0.9934], ["Al", 0.1828, 0.4183, 0.429], ["O", 0.6167, 0.806, 0.0815], ["O", 0.0296, 0.6663, 0.4317], ["O", 0.2614, 0.7023, 0.6227], ["N", 0.7062, 0.0359, 0.4118], ["Al", 0.0805, 0.5794, 0.3063], ["Al", 0.359, 0.655, 0.0749], ["O", 0.785, 0.2691, 0.0041], ["O", 0.3312, 0.2614, 0.6589], ["O", 0.0576, 0.8734, 0.0604], ["O", 0.4133, 0.577, 0.727], ["O", 0.9337, 0.2509, 0.7255], ["Al", 0.9431, 0.5497, 0.8312], ["Sm", 0.7044, 0.4533, 0.6817], ["O", 0.2548, 0.1076, 0.2522], ["N", 0.5117, 0.252, 0.3004], ["O", 0.5898, 0.4229, 0.5337], ["Sm", 0.3308, 0.7433, 0.8052], ["Sm", 0.4431, 0.3114, 0.4898], ["O", 0.7226, 0.7896, 0.8189], ["Al", 0.946, 0.9186, 0.5855], ["Al", 0.709, 0.7697, 0.6641], ["Al", 0.3616, 0.5872, 0.5822], ["N", 0.5859, 0.4189, 0.0672], ["N", 0.8361, 0.8012, 0.5509], ["O", 0.2642, 0.321, 0.337], ["Sm", 0.0814, 0.2243, 0.2521], ["O", 0.1696, 0.894, 0.8362], ["O", 0.6137, 0.5134, 0.8457], ["Al", 0.0897, 0.6535, 0.9917], ["Al", 0.8519, 0.1073, 0.6997], ["O", 0.1599, 0.2909, 0.8482], ["Al", 0.8276, 0.1565, 0.4649], ["Al", 0.196, 0.2087, 0.5939], ["O", 0.1299, 0.1135, 0.7006], ["N", 0.0611, 0.504, 0.9377], ["O", 0.3469, 0.1313, 0.8591], ["Sm", 0.6325, 0.9224, 0.9348], ["O", 0.993, 0.0927, 0.91], ["N", 0.2367, 0.719, 0.99], ["O", 0.306, 0.4551, 0.5227], ["O", 0.1785, 0.8622, 0.2708], ["O", 0.8539, 0.323, 0.4992], ["O", 0.2347, 0.5867, 0.345], ["O", 0.9206, 0.1524, 0.1236], ["Al", 0.6086, 0.3851, 0.2311], ["Al", 0.3036, 0.9635, 0.2188], ["Al", 0.4584, 0.5157, 0.8583], ["Al", 0.6227, 0.1583, 0.825], ["N", 0.7757, 0.3676, 0.2434], ["O", 0.4848, 0.1028, 0.4913], ["O", 0.9135, 0.9593, 0.7311], ["O", 0.375, 0.8833, 0.4391], ["N", 0.6422, 0.7844, 0.3396], ["O", 0.4579, 0.8823, 0.8392], ["O", 0.3756, 0.2417, 0.0925], ["Al", 0.4169, 0.0161, 0.7748], ["Al", 0.8953, 0.6393, 0.5224], ["O", 0.1058, 0.3376, 0.0987], ["O", 0.8994, 0.8128, 0.2656], ["Al", 0.6145, 0.0547, 0.5659], ["Al", 0.7258, 0.8759, 0.4475], ["Al", 0.3527, 0.0213, 0.5086], ["Al", 0.6135, 0.5641, 0.4558], ["Sm", 0.8396, 0.0001, 0.225], ["Sm", 0.2003, 0.7713, 0.4571], ["O", 0.55, 0.0713, 0.7155], ["O", 0.5482, 0.1007, 0.9539]]}, "structure_after_r2scan": {"lattice_angstrom": [[10.992, -0.257, 0.223], [-0.257, 11.428, -0.136], [0.223, -0.136, 11.469]], "sites_fractional": [["O", 0.8015, 0.9799, 0.0173], ["Al", 0.3992, 0.5797, 0.3023], ["O", 0.6394, 0.3008, 0.8094], ["O", 0.5366, 0.4976, 0.3168], ["Al", 0.9626, 0.3648, 0.6064], ["O", 0.662, 0.6359, 0.6114], ["Al", 0.5752, 0.0902, 0.3174], ["Sm", 0.9182, 0.4476, 0.0943], ["O", 0.9486, 0.6927, 0.9127], ["Al", 0.6801, 0.3762, 0.9404], ["O", 0.7387, 0.1475, 0.6092], ["O", 0.3105, 0.9835, 0.6624], ["N", 0.3249, 0.9777, 0.0549], ["Sm", 0.6741, 0.6267, 0.008], ["O", 0.4734, 0.9641, 0.2564], ["O", 0.356, 0.518, 0.1455], ["O", 0.7953, 0.6086, 0.1555], ["O", 0.6804, 0.1007, 0.1934], ["Al", 0.77, 0.2257, 0.1603], ["Al", 0.3953, 0.1154, 0.005], ["O", 0.1128, 0.8916, 0.5714], ["O", 0.819, 0.4777, 0.9193], ["O", 0.053, 0.6455, 0.1672], ["O", 0.4583, 0.6513, 0.956], ["O", 0.9296, 0.0625, 0.5449], ["Al", 0.1474, 0.9703, 0.7051], ["Al", 0.0499, 0.8033, 0.2062], ["Sm", 0.9288, 0.8856, 0.896], ["Al", 0.3587, 0.2252, 0.2457], ["Al", 0.4215, 0.3992, 0.061], ["O", 0.9266, 0.1426, 0.3326], ["Al", 0.1756, 0.4068, 0.9575], ["N", 0.7877, 0.5683, 0.41], ["Al", 0.5423, 0.824, 0.2279], ["Al", 0.5118, 0.7918, 0.4702], ["O", 0.6134, 0.8746, 0.5747], ["N", 0.9189, 0.5199, 0.6628], ["Al", 0.7842, 0.6827, 0.2907], ["O", 0.2671, 0.1373, 0.4832], ["Al", 0.3199, 0.2829, 0.814], ["N", 0.4523, 0.6432, 0.4657], ["N", 0.0253, 0.4256, 0.3323], ["O", 0.417, 0.7184, 0.2167], ["Al", 0.0539, 0.2, 0.8076], ["O", 0.7725, 0.0903, 0.8276], ["Al", 0.8546, 0.4158, 0.3723], ["O", 0.1057, 0.3264, 0.5425], ["Al", 0.8514, 0.1267, 0.9711], ["N", 0.3524, 0.4098, 0.9171], ["Al", 0.1995, 0.8902, 0.9979], ["Al", 0.1823, 0.4178, 0.4191], ["O", 0.6232, 0.8041, 0.0966], ["O", 0.0273, 0.6645, 0.4258], ["O", 0.244, 0.6809, 0.626], ["N", 0.7128, 0.0286, 0.4121], ["Al", 0.0773, 0.575, 0.3048], ["Al", 0.3542, 0.6613, 0.0791], ["O", 0.7702, 0.2628, 0.0052], ["O", 0.3377, 0.2733, 0.6644], ["O", 0.0474, 0.8807, 0.0732], ["O", 0.4112, 0.5751, 0.7266], ["O", 0.9383, 0.2531, 0.7192], ["Al", 0.9464, 0.5486, 0.8313], ["Sm", 0.7036, 0.4512, 0.6813], ["O", 0.2543, 0.105, 0.251], ["N", 0.5146, 0.2427, 0.2945], ["O", 0.5897, 0.4253, 0.532], ["Sm", 0.3121, 0.7393, 0.804], ["Sm", 0.4401, 0.3069, 0.481], ["O", 0.7267, 0.8058, 0.8127], ["Al", 0.959, 0.9175, 0.5756], ["Al", 0.7094, 0.7744, 0.6628], ["Al", 0.355, 0.5778, 0.5863], ["N", 0.5872, 0.4217, 0.0725], ["N", 0.8421, 0.8013, 0.5499], ["O", 0.2668, 0.3261, 0.3224], ["Sm", 0.0839, 0.2293, 0.2361], ["O", 0.1587, 0.8979, 0.8428], ["O", 0.6122, 0.51, 0.8514], ["Al", 0.0808, 0.6566, 0.9999], ["Al", 0.865, 0.1051, 0.6918], ["O", 0.1623, 0.3027, 0.8426], ["Al", 0.8355, 0.149, 0.4623], ["Al", 0.2026, 0.2191, 0.5946], ["O", 0.1329, 0.1239, 0.6973], ["N", 0.073, 0.5164, 0.9242], ["O", 0.3447, 0.1387, 0.8606], ["Sm", 0.6084, 0.9158, 0.9443], ["O", 0.9951, 0.1058, 0.9079], ["N", 0.2309, 0.73, 0.0022], ["O", 0.3027, 0.4502, 0.5164], ["O", 0.187, 0.859, 0.2688], ["O", 0.8525, 0.3191, 0.4983], ["O", 0.2328, 0.5738, 0.3451], ["O", 0.9123, 0.1629, 0.1181], ["Al", 0.6047, 0.3823, 0.2318], ["Al", 0.3064, 0.9662, 0.2135], ["Al", 0.4564, 0.5266, 0.8571], ["Al", 0.63, 0.1524, 0.8158], ["N", 0.771, 0.3585, 0.2456], ["O", 0.4997, 0.0971, 0.4836], ["O", 0.956, 0.9665, 0.7236], ["O", 0.3876, 0.8831, 0.4611], ["N", 0.6443, 0.7805, 0.3478], ["O", 0.4438, 0.8867, 0.8285], ["O", 0.3731, 0.2479, 0.0914], ["Al", 0.4077, 0.0206, 0.7741], ["Al", 0.8934, 0.6388, 0.521], ["O", 0.1025, 0.3528, 0.0852], ["O", 0.8994, 0.8087, 0.2761], ["Al", 0.6201, 0.0488, 0.5655], ["Al", 0.7372, 0.875, 0.4474], ["Al", 0.3562, 0.0238, 0.5166], ["Al", 0.6099, 0.563, 0.4603], ["Sm", 0.8439, 0.9948, 0.2157], ["Sm", 0.2149, 0.7611, 0.4571], ["O", 0.5459, 0.0724, 0.7096], ["O", 0.5491, 0.1036, 0.9465]]}, "run_times": ["r²SCAN and HSE06 on the channel's crystal in our DFT code (4 atoms): 11 s on 16 vCPUs (Intel Xeon).", "melt and quench of the insulator on the channel with PET-MAD, 10 runs (306 atoms): 788 to 1,403 s each on 16 vCPUs (AMD EPYC, Intel Xeon).", "r²SCAN relaxation of the stack in our DFT code, 10 runs (396 atoms): 362 to 858 s each on 16 vCPUs (AMD EPYC, Intel Xeon).", "melt, quench and vibrations of the glass with PET-MAD, on its energy's gradient, 6 runs (118 atoms): 3,315 to 3,789 s each on 4 vCPUs (AMD EPYC).", "r²SCAN relaxation of the glass in our DFT code, 6 runs (118 atoms): 130 to 317 s each on 16 vCPUs (AMD EPYC, Intel Xeon).", "levels of the glass in our DFT code, once with HSE06 and twice with dielectric-dependent PBE0, 6 runs (118 atoms): 250 to 308 s each on 16 vCPUs (AMD EPYC, Intel Xeon)."]}